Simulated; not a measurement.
{"formula": "Ni4IrPt4", "space_group": "I4/mmm", "property": "Mössbauer parameters", "of": {"nucleus": "193Ir"}, "method": {"name": "r²SCAN", "program": "dft", "known_error": "These runs use the DFT code's usual PAW data, as the ground state did."}, "notes": ["The hyperfine field rests on the calculated magnetic order, leaves out its orbital and dipolar parts, which can be as large, and isn't given as a value. It has hardly been tested at this nucleus, and may be several times off.", "Spin–orbit coupling is left out, which can move the gradients at and beside Ir and Pt. In our tests it moved some heavy elements' by next to nothing, and Bi's in Bi₂Se₃ by over half.", "The gradients are those of the magnetic state, whose order, uneven filling of the orbitals or slight distortion can give a site a gradient or an asymmetry that the structure's symmetry forbids.", "The remaining notes are on the crystal's structure and ground state.", "The magnetic orders were compared without spin–orbit coupling, which is strong on Ir, and can change which is lowest.", "r²SCAN can give a metal moments that are too large, or that the real one lacks, and can choose the wrong order."], "values": {"sites": {"Ir": {"isomer_shift_mm_per_s": 0.48, "quadrupole_splitting_mm_per_s": 2.06, "Vzz_1e21_V_per_m2": 13.4, "asymmetry": 0, "Vzz_axis": "along c", "contact_hyperfine_field_T": null}}}, "structure": {"cell": {"a": 8.036, "c": 3.719}, "sites": [["Ni", "8h", 0.3379, 0.3379, 0], ["Ir", "2a", 0, 0, 0], ["Pt", "8i", 0.3243, 0, 0]], "relaxed_in": "r²SCAN", "starting_structure": "a calculated one from the Alexandria database"}, "ground_state": {"method": "r²SCAN", "program": "dft", "energy_above_hull_meV_per_atom": 60, "magnetic_order": "ferromagnetic"}, "notes_on_the_results": {"notes": ["The parameters are for atoms at rest. Velocities are for the γ ray of 73 keV. The splitting has the sign of eQVzz, for the ground level's tabulated quadrupole moment Q of +751 mb (Stone, IAEA, INDC(NDS)-0833, 2021).", "At Ir the calculation gives a contact hyperfine field of −27.0 T, counted as positive along the crystal's net spin moment.", "By Löwdin's projections in the DFT code, Ir's d orbitals hold 7.96 electrons, and dxy + dx²−y² − (dxz + dyz)/2 − dz² is −0.06, with z along the axis of Vzz. These counts move charge from anions to cations, so they compare only between sites with like neighbours, and to about 0.03 electron. A positive imbalance makes Vzz more positive, but uneven p orbitals, which aren't counted, often outweigh it.", "The isomer shift is against Ir metal, from the density at the nucleus by a straight line that is fitted to the measured shifts of 7 sites. So few sites make the known error itself unsure, and five of them are complex ions, which we calculated in salts of our own choice."]}, "run_times": {"this_property": ["r²SCAN single point with electric field gradients (9 atoms, 3,993 k-points, spin-polarised): 43 s on 16 vCPUs (Intel Xeon).", "r²SCAN single point with electric field gradients on a coarser k-mesh as a check (9 atoms, 1,536 k-points, spin-polarised): 3.9 min on 4 vCPUs (Intel Xeon).", "r²SCAN single point (9 atoms, 1,080 k-points, spin-polarised): 57 s on 16 vCPUs (AMD EPYC).", "Together these used 42 vCPU-minutes."]}}